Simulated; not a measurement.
{"formula": "Tl2Pb2US6", "space_group": "C2/m", "property": "Bader charges", "method": {"name": "r²SCAN+rVV10, with Bader's analysis of the density", "program": "our DFT code", "known_error": "In our tests on over 100 crystals, our DFT code's and VASP's mean charges of an element differed by 0.01 e in the median, and by about 0.3 e at most, in perchlorates, where our DFT code's match a calculation with all the electrons."}, "notes": ["A Bader charge is not an oxidation state: in a salt it's usually smaller, and in an alloy it also counts how the atoms share the space.", "Our own script averages the atoms' charges, and gives any maximum of the density on a bond between two like atoms of a non-metal or metalloid to those atoms.", "The values leave out spin–orbit coupling.", "The remaining notes are on the crystal's structure and ground state.", "Without spin–orbit coupling, the gap in r²SCAN+rVV10 of a compound of Pb, Bi or Po can be far wider than the real one, as it is in PbTe and Bi₂Te₃.", "With spin–orbit coupling a gap in r²SCAN+rVV10 is usually too narrow, so it needn't be nearer the real one than the gap without."], "values": {"mean_charges_e": {"Tl": 0.64, "Pb": 1.09, "U": 2.15, "S": -0.93}, "mean_basin_volumes_Å3": {"Tl": 31.1, "Pb": 24.7, "U": 17.5, "S": 30.0}}, "structure": {"cell": {"a": 7.238, "b": 12.274, "c": 7.566, "beta": 109.08}, "sites": [["Tl", "4g", 0, 0.1745, 0], ["Pb", "4h", 0, 0.332, 0.5], ["U", "2c", 0, 0, 0.5], ["S", "4i", 0.2135, 0, 0.2878], ["S", "8j", 0.2175, 0.1483, 0.7036]], "relaxed_in": "r²SCAN+rVV10", "starting_structure": "a calculated one from the Alexandria database"}, "ground_state": {"method": "r²SCAN+rVV10", "program": "our DFT code", "energy_above_hull_meV_per_atom": 47, "magnetic_order": "none"}, "notes_on_the_results": {"notes": ["The basins leave out 3% of the cell, where the density is under 0.001 electrons per bohr³."]}, "run_times": {"this_property": ["Our DFT code, r²SCAN+rVV10 single point with Bader charges (11 atoms, 135 k-points): 27 s on 16 vCPUs (Intel Xeon)."]}}